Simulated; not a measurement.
{"step": "Hf(CH3O)(MeCp)2(NH2)* → Hf(CH3O)(MeCp)2* + NH2*", "abbreviations": {"MeCp": "methylcyclopentadienyl, C6H7"}, "face": "HfN(100)", "about": "Part of a network of reactions for the thermal atomic layer deposition of HfN on itself. The slab was cut from the crystal at rev-vdW-DF2's lattice (a = 4.529 Å), and is 6.9 Å thick, with its lowest 50% of atoms held and Hf and N outermost. In rev-vdW-DF2 it had the lowest surface energy of 6 endings with the film's own formula, of 6 low-index faces that aren't polar, each in its smallest cell. In rev-vdW-DF2's tests of this slab with Cl, CO and an adatom, a finer k-mesh than the energies' moved an energy of adsorption by up to 0.02 eV (1.1%), a wider cell (where the site was the same) by 0.01 eV (0.6%), and more held layers by 0.07 eV (3.0%), where the percentages are of those energies' mean size. Its low work function can bring the program's warning of density in the vacuum, but 7.5 Å more vacuum moved the energies of NH₃, NH₂ and Br by at most 0.001 eV (0.1% of their binding). Vibrations are taken on a rigid slab, so by the reduced mass the stretch of a bond to one of its N, other than H's, can be a quarter or more too low.", "method": "Plane-wave PAW DFT in our DFT code. rev-vdW-DF2 made the structures and vibrations, from starts that learned potentials proposed, and r²SCAN+rVV10, optB88-vdW and RPBE are single points on those structures. optB88-vdW is close kin to rev-vdW-DF2, so their agreement shows little, and RPBE has no dispersion, so it binds large fragments too weakly. A star marks what is adsorbed. Each fragment is alone in its cell on a clean face, where a film that grows is crowded and rough. Energies are electronic, with no zero-point energy unless they say so. The slab is Hf60N60, with its lowest 60 atoms held, in a cell of 1.54 nm² by 27.5 Å, with a dipole correction. Its k-mesh is 2×2 shifted for structures and 3×3 shifted for energies, which are extrapolated from a Gaussian smearing of 0.2 eV. Each energy had a search for lower electronic states. rev-vdW-DF2's also tested for a magnet, and the other methods have spin only where it found one. Wavenumbers are with the slab held still, so by the reduced mass the stretch of a bond to one of its atoms is too low, by up to about half where that atom is much the lighter. Reactants and products are each at their lowest found, and apart, from runs that aren't among those timed here. Atoms count as bonded within 1.22 times the sum of their covalent radii plus 0.1 Å, and hollows of different stacking aren't told apart.", "search": "The learned potential PET-MAD began 18 scans and 40 guesses with the bonds half made, and refined the lowest, which it also tried at 24 other places. Another learned potential climbed from 32 copies of the lowest tops. DFT tried 3 of the lowest paths, and a lower one may exist. Moves between sites and conformers are taken to be faster than the step. One calculator jumped between all these structures, which is the likely cause of any warning on its trajectory's energy.", "known_errors": ["Against 15 barriers of small molecules on Ru, Rh, Ir and NiAl, derived from measurements (three are those of functionals that match molecular beams, one of them RPBE), the mean absolute error was 0.41 eV (46% of the mean size) in rev-vdW-DF2, 0.50 (55%) in r²SCAN+rVV10, 0.35 (39%) in optB88-vdW and 0.16 (18%) in RPBE. On average rev-vdW-DF2 put the 7 from the gas 0.56 eV (77%) too low, the 5 splittings on the surface 0.29 eV (31%) too low and the 3 recombinations 0.28 eV (22%) too high. In rev-vdW-DF2, 29 differences between them of over 0.2 eV (0.87 on average) were 58% off, and 86% had the right sign. So rev-vdW-DF2 missed our pass mark (0.2 eV and 25%, with differences under 50% off and 85% right in sign). RPBE met it. Trends between faces are barely tested. No measured case had a halogen, a precursor or a large ligand, or was on Mo or a silicide.", "In all 26 whole reactions that were checked against tabulated enthalpies (of metal halides, carbonyls and RuO₄), all four methods put the way from the gaseous precursor to the film too far uphill, by a mean 1.6 to 1.9 eV a molecule (47% to 57% of the mean size). Their spread doesn't show this error, and how it's shared among the steps is unknown.", "A random 162 steps were searched again on PET-MAD alone, about three times as hard and from another seed. In rev-vdW-DF2 its top was over 0.1 eV lower (about 14% of a typical barrier) in 24, and that much higher in 11. Only 10 of the lower ones were converged saddles that lead to the products, and those were at most 0.5 eV lower.", "As a test of the program alone, VASP made r²SCAN+rVV10 single points on the same structures for 1099 steps of smaller fragments without spin. Its barriers differed from our DFT code's by a mean 0.004 eV (0.6% of their mean size), and by at most 0.03."], "outcome": "The top is a saddle that was converged on DFT's forces, with a negative curvature along its mode. DFT relaxations from its two sides gave the structures before and after it. Those could stop at 0.05 eV/Å, so either may be a shelf and no true minimum.", "top_above_the_reactants_eV": {"r²SCAN+rVV10": 0.69, "optB88-vdW": 0.75, "RPBE": 0.83}, "reaction_energy_eV": {"rev-vdW-DF2": 0.52, "r²SCAN+rVV10": 0.45, "optB88-vdW": 0.54, "RPBE": 0.5, "range": "0.09 eV, 18% of their mean size (0.09 eV without RPBE)", "signs": "agree"}, "rates": {"about": "By transition-state theory, at kT/h over the highest in free energy of the top and the two sides, with no tunnelling, diffusion or count of equivalent paths. Where two fragments meet, a constant is per site, and is to be multiplied by both coverages. The adsorbate's atoms vibrate harmonically on a rigid slab, with imaginary modes and those under 50 cm⁻¹ raised to that, which understates the entropy of what is loosely bound.", "°C": [200, 300, 400], "forward": {"rev-vdW-DF2_zero_point_change_to_the_top_eV": -0.09, "rev-vdW-DF2_prefactor_over_the_top_at_300_°C_per_s": "2.9e+12", "log10_rate_constant_per_s": {"rev-vdW-DF2": [4.9, 6.3, 7.2], "r²SCAN+rVV10": [6.0, 7.2, 8.0], "optB88-vdW": [5.4, 6.6, 7.5], "RPBE": [4.5, 5.9, 6.9], "range": [1.5, 1.3, 1.1], "range_without_RPBE": [1.1, 0.9, 0.8]}}, "backward": {"rev-vdW-DF2_zero_point_change_to_the_top_eV": -0.11, "rev-vdW-DF2_prefactor_over_the_top_at_300_°C_per_s": "7.4e+12", "log10_rate_constant_per_s": {"rev-vdW-DF2": [11.2, 11.5, 11.7], "r²SCAN+rVV10": [11.5, 11.8, 12.0], "optB88-vdW": [11.8, 12.0, 12.2], "RPBE": [10.5, 10.9, 11.3], "range": [1.3, 1.1, 0.9], "range_without_RPBE": [0.6, 0.5, 0.5]}}}, "in_rev-vdW-DF2": {"apart": {"Hf(CH3O)(MeCp)2(NH2)*": "Hf to 4 Hf and 1 N; C to 1 Hf (×2); O to 1 Hf; N to 1 Hf", "Hf(CH3O)(MeCp)2*": "Hf to 4 Hf and 1 N; C to 1 Hf (×2); H to 1 Hf (×2); O to 1 Hf", "NH2*": "N to 2 Hf"}, "along_the_path": {"before": {"eV_against_the_top_on_the_structures_mesh": -0.75, "parting_Hf1–N33_Å": 2.23, "bonded": "Hf to 4 Hf and 1 N; C to 2 Hf; C to 1 Hf (×2); O to 1 Hf; N to 1 Hf"}, "top": {"eV_against_the_top_on_the_structures_mesh": 0.0, "parting_Hf1–N33_Å": 2.98, "bonded": "Hf to 4 Hf and 1 N; C to 2 Hf; C to 1 Hf (×2); O to 1 Hf; N to 2 Hf"}, "after": {"eV_against_the_top_on_the_structures_mesh": -0.17, "parting_Hf1–N33_Å": 3.67, "bonded": "Hf to 4 Hf and 1 N; C to 2 Hf; C to 1 Hf (×2); H to 1 Hf; O to 1 Hf; N to 2 Hf"}}, "at_the_top": {"bonds_to_the_slab_Å": {"Hf1–N(s)": [2.28], "Hf1–Hf(s)": [3.14, 3.18, 3.37, 3.43], "C9–Hf(s)": [2.51, 2.76], "C11–Hf(s)": [2.37], "C20–Hf(s)": [2.75], "O32–Hf(s)": [2.17], "N33–Hf(s)": [2.23, 2.72]}, "own_bonds_Å": {"C2–C6": 1.5, "C6–C7": 1.37, "C7–C9": 1.47, "Hf1–C11": 2.51, "C9–C11": 1.54, "Hf1–C13": 2.33, "C6–C13": 1.46, "C11–C13": 1.49, "Hf1–C19": 2.64, "C15–C19": 1.49, "Hf1–C20": 2.56, "C19–C20": 1.43, "Hf1–C22": 2.5, "C20–C22": 1.44, "Hf1–C24": 2.48, "C22–C24": 1.41, "Hf1–C26": 2.56, "C19–C26": 1.41, "C24–C26": 1.43, "Hf1–O32": 2.15, "C28–O32": 1.42}, "bader_charge_e": -1.44, "bader_charges_e": {"Hf1": 1.88, "C2": 0.03, "C6": -0.04, "C7": -0.08, "C9": -0.34, "C11": -0.48, "C13": -0.3, "C15": 0.03, "C19": -0.07, "C20": -0.31, "C22": -0.17, "C24": -0.15, "C26": -0.15, "C28": 0.5, "O32": -1.22, "N33": -1.3}, "work_function_eV": {"clean": 2.87, "with_it": 2.77}, "d_band_centre_of_the_bonded_atoms_when_clean_eV": 1.44, "largest_move_of_a_slab_atom_Å": 0.22, "wavenumbers_cm-1": "182i 54 55 67 78 95 112 118 122 135 137 147 155 168 179 184 188 228 237 247 253 261 288 325 329 332 337 392 408 440 504 535 556 586 602 618 628 645 674 712 742 750 763 782 789 824 836 862 868 879 914 932 962 968 981 983 1014 1016 1021 1033 1043 1061 1127 1143 1151 1173 1183 1196 1215 1247 1318 1337 1354 1358 1374 1388 1413 1423 1428 1434 1438 1439 1445 1477 1493 1522 2722 2872 2876 2919 2922 2936 2948 2958 2963 2965 2971 3004 3016 3050 3120 3122 3162 3292 3392", "structure_Å": "Hf1 0.00 0.00 2.31; C2 2.86 0.70 5.46; H3 2.10 0.87 6.24; H4 3.82 1.07 5.84; H5 2.96 -0.40 5.35; C6 2.48 1.37 4.18; C7 3.35 1.97 3.31; H8 4.43 2.01 3.46; C9 2.67 2.59 2.16; H10 2.82 3.70 2.11; C11 1.19 2.21 2.39; H12 0.47 3.04 2.26; C13 1.11 1.50 3.70; H14 0.35 1.79 4.44; C15 -3.33 -0.96 3.65; H16 -3.94 -1.85 3.88; H17 -3.67 -0.57 2.68; H18 -3.54 -0.21 4.43; C19 -1.88 -1.32 3.61; C20 -1.28 -2.20 2.66; H21 -1.86 -2.90 2.05; C22 0.10 -2.39 3.04; H23 0.80 -3.06 2.55; C24 0.34 -1.59 4.18; H25 1.28 -1.51 4.71; C26 -0.88 -0.93 4.52; H27 -1.02 -0.25 5.37; C28 -2.27 2.14 3.08; H29 -2.08 1.80 4.12; H30 -3.36 2.28 2.95; H31 -1.77 3.12 2.94; O32 -1.79 1.19 2.15; N33 2.83 -0.83 1.91; H34 3.06 -1.61 2.54; H35 2.95 0.03 2.45; Hf(s) -2.18 1.15 0.02; Hf(s) 1.02 1.98 0.04; Hf(s) -1.42 -2.00 -0.08; Hf(s) 1.75 -1.22 0.01; N(s) -0.21 0.00 0.04; Hf(s) 3.98 2.70 0.02; Hf(s) 4.72 -0.44 -0.02"}}, "notes": ["Whatever has over nine atoms other than H is in a wider cell than the rest. Each energy is taken against its own cell's clean slab."], "run_times": ["a search for a fragment's poses with the learned potential PET-MAD (155 atoms): 2,022 s on 16 vCPUs (AMD EPYC).", "a search for a step's saddles with the learned potential PET-MAD (155 atoms): 3,543 s on 16 vCPUs (Intel Xeon).", "rev-vdW-DF2 search for a saddle and its ends in our DFT code, with the learned potential PET-MAD choosing the steps (155 atoms): 4,914 s on 16 vCPUs (Intel Xeon).", "rev-vdW-DF2 relaxation of a slab in our DFT code (120 atoms): 125 s on 16 vCPUs (AMD EPYC).", "a run of our DFT code that needed more memory, 2 runs (120 to 155 atoms): 224 to 345 s each on 16 vCPUs (AMD EPYC).", "rev-vdW-DF2 single point on a slab in our DFT code, with a search for lower electronic states, 2 runs (120 to 155 atoms): 550 to 1,102 s each on 32 vCPUs (AMD EPYC, Intel Xeon).", "r²SCAN+rVV10 single point on a slab in our DFT code, with a search for lower electronic states, 2 runs (120 to 155 atoms): 622 to 994 s each on 16 vCPUs (AMD EPYC, Intel Xeon).", "optB88-vdW single point on a slab in our DFT code, with a search for lower electronic states, 2 runs (120 to 155 atoms): 323 to 533 s each on 16 vCPUs (Intel Xeon).", "RPBE single point on a slab in our DFT code, with a search for lower electronic states, 2 runs (120 to 155 atoms): 226 to 258 s each on 16 vCPUs (AMD EPYC, Intel Xeon).", "rev-vdW-DF2 single point on a slab in our DFT code, with a search for lower electronic states (120 atoms): 122 s on 16 vCPUs (AMD EPYC).", "searches for saddles and their ends with a learned potential, and not DFT (155 atoms): 42 s on one shared H100.", "rev-vdW-DF2 force constants of an adsorbate by finite differences in our DFT code, 6 runs (155 atoms): 1,590 to 5,071 s each on 16 vCPUs (AMD EPYC, Intel Xeon)."]}